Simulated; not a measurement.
{"guest": "Sc", "face": "Pd(111)", "about": "Sc in place of Pd, from the face inwards. That bears on whether it gathers at the face of a growing film of Pd, or is buried in it.", "method": "Plane-wave PAW DFT in VASP 6.6.1, with its usual datasets at 450 eV. rev-vdW-DF2 made the structures, from the proposals of the learned potential PET-MAD. RPBE, BEEF-vdW and r²SCAN+rVV10 are single points on those, with all lengths scaled to each one's own lattice. The face is an ideal one, in a small cell with no other defect, and energies are electronic unless they say otherwise. The slab is Pd54, 11.3 Å thick with its lowest 18 atoms held, in a cell of 0.60 nm² by 24.8 Å. Its k-mesh is 3×3 for structures and 4×4 shifted for energies, which are extrapolated from a Gaussian smearing of 0.2 eV, and have a dipole correction. The slab's runs have no spin, and each state was tested for a magnet from one start in rev-vdW-DF2. Against rev-vdW-DF2's, lengths are +1.8% in RPBE, +1.8% in BEEF-vdW, -0.3% in r²SCAN+rVV10. The guest is counted from solid Sc, and the atom that it replaces from solid Pd.", "search": "One Pd atom was replaced in each of 3 of its planes. At each site, PET-MAD relaxed 32 starts up to 1.5 Å off the site, and DFT the lowest one or two that stayed within 2.4 Å of it and left the other atoms on theirs. Any structure in which whole planes of the film had slid was set aside, even if lower, since these values are for the unfaulted film. The guest may be lower between the atoms, on top of the face, or where a neighbour has filled the site, none of which is sought here, and nor is any barrier.", "known_errors": ["Our check against measurements, mostly quoted ones, had only lone atoms in pure metals, with no halogen and only two on a lattice site. It added the interstitials' zero-point energies. For the deepest H's energy against the enthalpy of solution in the bulk, in 14 cases (H), rev-vdW-DF2 was off by a mean 0.11 eV (24% of their mean size), and by 21% in the changes between them, which met our mark. The first figure is 42% in RPBE, 52% in BEEF-vdW and 23% in r²SCAN+rVV10. For the face's state against the deepest, beside the enthalpy of segregation, in 15 cases (C, S, Si and H), rev-vdW-DF2 was off by a mean 0.29 eV (23% of their mean size), and by 56% in the changes between them, which missed our mark. The first figure is 25% in RPBE, 25% in BEEF-vdW and 30% in r²SCAN+rVV10. Those on a lattice site were off by 0.70 eV (50%) and 0.75 eV (79%), against measurements that we had marked beforehand as weak.", "In random samples, the differences between a case's states and tops moved by a mean 0.01 eV (1% of their mean size) and at most 0.10 eV, in 174 cases, with two more k-points each way in rev-vdW-DF2. Lone atoms' formation energies then moved by a mean 0.01 eV (1% of their mean size) and at most 0.14 eV, in 171 cases. The Bader charges' grid wasn't tested.", "Our DFT code, a second code with its own datasets, differed on the energies between states and tops by a mean 0.02 eV (1% of their mean size) and at most 0.14 eV, in 122 cases, and in r²SCAN+rVV10 by a mean 0.02 eV (1% of their mean size) and at most 0.15 eV, in 122 cases. It didn't repeat the formation energies.", "On lattice sites, a larger slab moved those differences in rev-vdW-DF2 by a mean 0.11 eV (13% of their mean size) and at most 0.53 eV, in 18 cases, and the formation energies by a mean 0.09 eV (5% of their mean size) and at most 0.59 eV, in 20 cases.", "Between the atoms, a larger slab moved those differences in rev-vdW-DF2 by a mean 0.08 eV (4% of their mean size) and at most 0.37 eV, in 9 cases, and the formation energies by a mean 0.05 eV (4% of their mean size) and at most 0.20 eV, in 9 cases.", "With three times the starts, on the same potential, 1 of 119 states and 1 of 15 tops were new or over 0.05 eV lower."], "sites": [{"site_under_the_outermost_atoms_Å": 0.0, "the_guest_lies": "in the site", "formation_energy_eV": {"rev-vdW-DF2": -3.56, "RPBE": -3.28, "BEEF-vdW": -3.41, "r²SCAN+rVV10": -3.68, "range": "0.40 eV, 11% of their mean size", "signs": "agree"}, "energy_over_that_at_4.5_Å_eV": {"rev-vdW-DF2": 0.25, "RPBE": 0.37, "BEEF-vdW": 0.35, "r²SCAN+rVV10": 0.26, "range": "0.12 eV, 39% of their mean size", "signs": "agree"}, "in_rev-vdW-DF2": {"move_off_the_site_Å": 0.01, "height_over_the_clean_face's_outermost_atoms_Å": 0.01, "nearest_neighbours_Å": {"Pd": [2.74, 2.74, 2.74, 2.75, 2.75, 2.75, 2.75, 2.75, 2.75]}, "bader_charge_e": 1.52, "largest_move_of_a_film_atom_Å": 0.04, "it_and_its_neighbours_Å": "Sc 0.00 0.00 0.01; Pd 0.00 -1.59 -2.23; Pd -1.38 0.80 -2.23; Pd 1.38 0.80 -2.23; Pd 1.38 -2.38 0.02; Pd -1.37 2.39 0.02; Pd 1.37 2.39 0.02; Pd 2.75 0.00 0.02; Pd -1.38 -2.38 0.02; Pd -2.75 0.00 0.02"}}, {"site_under_the_outermost_atoms_Å": 2.3, "the_guest_lies": "in the site", "formation_energy_eV": {"rev-vdW-DF2": -4.11, "RPBE": -3.93, "BEEF-vdW": -4.01, "r²SCAN+rVV10": -4.24, "range": "0.31 eV, 8% of their mean size", "signs": "agree"}, "energy_over_that_at_4.5_Å_eV": {"rev-vdW-DF2": -0.29, "RPBE": -0.28, "BEEF-vdW": -0.26, "r²SCAN+rVV10": -0.31, "range": "0.05 eV, 18% of their mean size", "signs": "agree"}, "in_rev-vdW-DF2": {"move_off_the_site_Å": 0.11, "height_over_the_clean_face's_outermost_atoms_Å": -2.15, "nearest_neighbours_Å": {"Pd": [2.72, 2.72, 2.73, 2.75, 2.75, 2.75, 2.75, 2.75, 2.75, 2.83, 2.83, 2.83]}, "bader_charge_e": 1.55, "largest_move_of_a_film_atom_Å": 0.05, "it_and_its_neighbours_Å": "Sc 0.00 0.00 -2.15; Pd -1.38 -0.80 0.05; Pd 1.38 -0.80 0.05; Pd 0.00 1.60 0.05; Pd -2.75 0.00 -2.25; Pd -1.38 -2.38 -2.25; Pd -1.37 2.38 -2.25; Pd 1.37 2.38 -2.25; Pd 2.75 0.00 -2.25; Pd 1.38 -2.38 -2.25; Pd 1.38 0.79 -4.49; Pd 0.00 -1.59 -4.49; Pd -1.38 0.79 -4.49"}}, {"site_under_the_outermost_atoms_Å": 4.5, "the_guest_lies": "in the site", "formation_energy_eV": {"rev-vdW-DF2": -3.81, "RPBE": -3.66, "BEEF-vdW": -3.76, "r²SCAN+rVV10": -3.94, "range": "0.28 eV, 7% of their mean size", "signs": "agree"}, "in_rev-vdW-DF2": {"move_off_the_site_Å": 0.03, "height_over_the_clean_face's_outermost_atoms_Å": -4.47, "nearest_neighbours_Å": {"Pd": [2.75, 2.75, 2.75, 2.75, 2.75, 2.75, 2.75, 2.75, 2.75, 2.78, 2.78, 2.78]}, "bader_charge_e": 1.54, "largest_move_of_a_film_atom_Å": 0.05, "it_and_its_neighbours_Å": "Sc 0.00 0.00 -4.47; Pd -1.39 -0.80 -2.24; Pd 1.39 -0.80 -2.24; Pd 0.00 1.60 -2.24; Pd -1.38 -2.38 -4.49; Pd 1.38 -2.38 -4.49; Pd -2.75 0.00 -4.49; Pd 2.75 0.00 -4.49; Pd 1.38 2.38 -4.49; Pd -1.38 2.38 -4.49; Pd 0.00 -1.59 -6.75; Pd -1.38 0.80 -6.75; Pd 1.38 0.80 -6.75"}}], "run_times": ["rev-vdW-DF2 single points on a crystal at several volumes in VASP, 2 runs (1 to 2 atoms): 374 to 442 s each on 16 vCPUs (AMD EPYC).", "RPBE single points on a crystal at several volumes in VASP, 2 runs (1 to 2 atoms): 25 to 56 s each on 16 vCPUs (AMD EPYC).", "BEEF-vdW single points on a crystal at several volumes in VASP, 2 runs (1 to 2 atoms): 225 to 589 s each on 16 vCPUs (AMD EPYC, Intel Xeon).", "r²SCAN+rVV10 single points on a crystal at several volumes in VASP, 2 runs (1 to 2 atoms): 84 to 231 s each on 16 vCPUs (AMD EPYC).", "a search with the learned potential PET-MAD, 4 runs (54 atoms): 36 to 63 s each on 16 vCPUs (AMD EPYC).", "rev-vdW-DF2 relaxation of a slab in VASP, with the learned potential PET-MAD choosing the steps, 5 runs (54 atoms): 638 to 1,033 s each on 16 vCPUs (AMD EPYC, Intel Xeon).", "rev-vdW-DF2 single point on a slab in VASP, with Bader's charges by critic2, 4 runs (54 atoms): 716 to 1,001 s each on 16 vCPUs (AMD EPYC, Intel Xeon).", "RPBE, BEEF-vdW and r²SCAN+rVV10 single points on a slab in VASP, 4 runs (54 atoms): 1,892 to 3,499 s each on 16 vCPUs (AMD EPYC, Intel Xeon).", "rev-vdW-DF2 test for spin in VASP, 4 runs (54 atoms): 1,573 to 2,152 s each on 16 vCPUs (AMD EPYC)."]}